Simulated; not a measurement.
{"formula": "Na6CoS4", "space_group": "P6_3mc", "property": "band gap and magnetic moments under pressure", "method": {"name": "r²SCAN, from cells of slightly less and more volume with the shape and atoms relaxed, at 0 K", "program": "dft", "known_error": "In our tests of r²SCAN on nine mostly stiff crystals without moments, the gap's dE/d ln V was on average 1.0 eV from the measured one and its dE/dP 7 meV per GPa, though a soft crystal's error per GPa can be many times that, and those tests say nothing of a magnet's slopes."}, "notes": ["The remaining notes are on the crystal's structure and ground state.", "r²SCAN can choose the wrong magnetic order, or give one to a crystal that really has none."], "caution": "Some of these results are doubtful; see the notes after them.", "values": {"gap_slope_with_pressure_meV_per_GPa": -11.7, "gap_slope_with_log_volume_eV": 0.4, "least_direct_gap_slope_with_log_volume_eV": 0.4, "log_moment_slope_with_log_volume": 0.02, "hydrostatic_bulk_modulus_GPa": 34.5}, "structure": {"cell": {"a": 8.859, "c": 6.85}, "sites": [["Na", "6c", 0.1472, 0.8528, 0], ["Na", "6c", 0.4696, 0.5304, 0.3273], ["Co", "2b", "1/3", "2/3", 0.7115], ["S", "2b", "1/3", "2/3", 0.0507], ["S", "6c", 0.1893, 0.8107, 0.6044]], "relaxed_in": "r²SCAN", "starting_structure": "a measured one from the Crystallography Open Database"}, "ground_state": {"method": "r²SCAN", "program": "dft", "energy_above_hull_meV_per_atom": 0, "band_gap_eV": 1.71, "magnetic_order": "antiferromagnetic"}, "notes_on_the_results": {"notes": ["With 2% less and more volume (steps of 0.02 in ln V), and the shape and atoms relaxed, in the same magnetic order, the pressure changes by +0.72 and −0.66 GPa, which is a bulk modulus of 34.5 GPa. Each 1% of volume changes a by 0.30% and c by 0.41%.", "The r²SCAN gap changes by −8 meV when squeezed and by +8 meV when stretched, so dE/d ln V is 0.40 eV and dE/dP is −11.7 meV per GPa.", "The gap stays direct, so the least direct gap has nearly the same slope.", "The integral of the spin density's size, which is 0.28 μB per atom, changes by −0.05% when squeezed and by +0.05% when stretched, so d ln m/d ln V is 0.02.", "A slope of under 1 eV in the volume is within the method's error, so even its sign is unsure.", "The remaining notes are on the crystal's structure and ground state.", "Without a U, the gap in r²SCAN of a compound with moments on an open d shell can be several times too narrow."]}, "run_times": {"this_property": ["r²SCAN relaxation in a fixed cell, 6 runs (44 atoms, 48 k-points, spin-polarised): from 63 s (1 step) to 1.7 min (3 steps) on 16 vCPUs (AMD EPYC), summing to 9.0 min.", "r²SCAN single point with band energies, 3 runs (44 atoms, 48 k-points, bands at 36 k-points, spin-polarised): 2.2 to 3.6 min each on 16 vCPUs (AMD EPYC), summing to 8.1 min.", "Together these used 4.6 vCPU-hours."]}}